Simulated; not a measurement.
{"formula": "BaCu2O2", "space_group": "I4_1/amd", "property": "elastic stiffness", "method": {"name": "r²SCAN, from the stresses under strains of about 1% with the atoms relaxed, at 0 K", "program": "dft", "known_error": "In our tests of r²SCAN on semiconductors and insulators without moments, the bulk modulus was typically 6% from the measured one (167 crystals), and the shear modulus 4%, mostly too high (57)."}, "notes": ["The constants are the independent ones, in Voigt's notation, with x along a and y in the plane of a and b.", "The first three moduli are a polycrystal's, as Hill's means of Reuss's and Voigt's bounds, and they give the sound speeds and the Debye temperature. The hydrostatic bulk modulus is a single crystal's, in the limit of zero pressure. The minimum conductivity is Cahill's estimate of what vibrations alone would carry in the same solid fully disordered, at high temperature, and isn't the crystal's.", "An elastically stable crystal can still have unstable vibrations.", "The remaining notes are on the crystal's structure and ground state.", "r²SCAN puts Cu's and Ag's filled d levels too high, so such a compound's gap is typically 0.8 to 1.5 eV too narrow, and can close."], "structure": {"origin_choice": 2, "cell": {"a": 5.729, "c": 10.034}, "sites": [["Ba", "4a", 0, 0.75, 0.125], ["Cu", "8d", 0, 0, 0.5], ["O", "8e", 0, 0.25, 0.1372]], "relaxed_in": "r²SCAN", "starting_structure": "a measured one from the Crystallography Open Database"}, "values": {"bulk_modulus_GPa": 76.2, "shear_modulus_GPa": 22.7, "young_modulus_GPa": 61.9, "poisson_ratio": 0.36, "elastically_stable": true, "elastic_constants_GPa": {"C11": 107, "C12": 39.6, "C13": 66.6, "C33": 158, "C44": 18.5, "C66": 16.1}, "density_g_per_cm3": 5.98, "hydrostatic_bulk_modulus_GPa": 72.7, "bulk_modulus_bounds_GPa": [72.7, 79.7], "shear_modulus_bounds_GPa": [21.5, 23.9], "universal_anisotropy_index": 0.65, "bulk_over_shear_modulus": 3.36, "young_moduli_along_x_y_z_GPa": [77.0, 77.0, 97.2], "linear_compressibilities_along_x_y_z_per_TPa": [6.41, 6.41, 0.93], "longitudinal_sound_speed_km_per_s": 4.22, "transverse_sound_speed_km_per_s": 1.95, "mean_sound_speed_km_per_s": 2.19, "debye_temperature_K": 257, "minimum_lattice_thermal_conductivity_W_per_m_K": 0.7}, "ground_state": {"method": "r²SCAN", "program": "dft", "energy_above_hull_meV_per_atom": 0, "magnetic_order": "none"}, "run_times": {"this_property": ["r²SCAN relaxation in a fixed cell for the elastic constants, 2 runs (10 atoms, 5×5×5 k-mesh): 18 s (6 steps) and 57 s (5 steps) on 16 vCPUs.", "r²SCAN relaxation in a fixed cell for the elastic constants, 3 runs (10 atoms, 5×5×5 k-mesh): from 6 s (1 step) to 15 s (3 steps) on 4 vCPUs (AMD EPYC), summing to 35 s.", "Together these used 22 vCPU-minutes."]}}